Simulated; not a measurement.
{"formula": "Cu2MoS4", "space_group": "P-42m", "property": "refractive index and optical absorption", "method": {"name": "r²SCAN+rVV10 by independent particles, moved to HSE06's gap, without excitons, local fields, phonons or spin–orbit coupling", "program": "dft", "known_error": "In our tests on 54 crystals with direct gaps over 1.2 eV, it missed the refractive index measured below the gap by 3% on average, while Abbe numbers were about a quarter too high, and absorption near the edge was often only half the measured."}, "notes": ["Local fields would lower the index and the absorption most for light polarised perpendicular to its layers. In our tests on four layered semiconductors, that index less the one within the layers was 0.2 to 0.6 too high, so a large birefringence may be half the real one, and a small one many times too small or of the wrong sign.", "The onsets share the error of HSE06's gap. In our tests on nine compounds of Cu with an early transition metal, HSE06 was usually too wide, by 0.3 eV on average, and in two such oxides of Ag it was within 0.25.", "Coordinates of k are in the reciprocal axes of the conventional cell.", "The remaining notes are on the crystal's structure and ground state.", "r²SCAN+rVV10 puts Cu's and Ag's filled d levels too high, so such a compound's gap is typically 0.6 to 1.1 eV too narrow, and can close."], "structure": {"cell": {"a": 5.36, "c": 5.166}, "sites": [["Cu", "2e", 0.5, 0, 0], ["Mo", "1a", 0, 0, 0], ["S", "4n", 0.2404, 0.2404, 0.2494]], "relaxed_in": "r²SCAN+rVV10", "starting_structure": "a calculated one from the Alexandria database"}, "values": {"refractive_index_at_long_wavelengths": 2.71, "electronic_permittivity": 7.33, "refractive_index_at_589_nm": 3.1, "refractive_index_at_589_nm_by_polarisation": {"across c": 3.24, "along c": 2.81}, "birefringence_at_long_wavelengths": 0.325, "birefringence_at_589_nm": 0.424, "abbe_number": null, "onset_of_direct_absorption_at_1_per_μm_eV": 2.35, "onset_above_band_gap_eV": 0.52, "onset_of_direct_absorption_at_10_per_μm_eV": 2.68, "direct_absorption_at_589_nm_per_μm": 0, "efficiency_of_an_ideal_solar_cell_0.5_μm_thick_by_direct_absorption_percent": 11.6}, "ground_state": {"method": "r²SCAN+rVV10", "program": "dft", "energy_above_hull_meV_per_atom": 75, "magnetic_order": "none"}, "notes_on_the_results": {"notes": ["Every transition is moved up by 0.72 eV, which makes the least direct gap 2.30 eV, as in HSE06. The band gap in HSE06 is 1.83 eV, and without phonons nothing is absorbed between the two.", "The transition across r²SCAN+rVV10's least direct gap, at a point near k = (0.39, 0, 0), is weak: its Kane energy 2|p|²/m is 0.04 eV, as a mean over polarisations (0.03 across c and 0.05 along c). The first transition at that point whose mean Kane energy is 1 eV or more lies 2.08 eV higher.", "The polarisations' onsets lie close together: their spread, from where one reaches 1 per μm to where all do, is 0.03 eV.", "Up to 9 eV, the mean ε₂, smoothed, has peaks of 8.8 at 2.9 eV, 9.6 at 4.5 eV, 7.0 at 6.6 eV and 4.7 at 8.0 eV.", "The mean index rises by 0.5939 from 656 to 486 nm, for an Abbe number of 3.5, which doesn't count, since the crystal absorbs at or near those wavelengths.", "Sunlight (AM1.5G) offers 18.9 mA/cm² above the band gap of 1.83 eV, of which a film 500 nm thick on a mirror, with no reflection at its front, absorbs 8.3 by direct transitions. With only the radiative loss of a perfect absorber with that gap, a film's efficiency would be 11.6%. With so indirect a gap a real film also absorbs with a phonon's help, as silicon does, and could be far more efficient.", "The remaining notes are on the crystal's structure and ground state.", "Another structure of this formula, one built by analogy with a form of Cu₂WS₄, in space group I-42m, lies 7 meV per atom below the crystal."]}, "run_times": {"this_property": ["HSE06 single point with band energies (7 atoms, 108 k-points, bands at 7 k-points): 26 s on 16 vCPUs (AMD EPYC).", "r²SCAN+rVV10 single point with independent-particle optics, 2 runs (7 atoms, 108 k-points): 16 s (1 k-point for the optics, 18 empty bands) and 77 s (34 empty bands) on 4 vCPUs (AMD EPYC).", "Together these used 13 vCPU-minutes."]}}